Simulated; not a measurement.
{"material": "monolayer GeSe on Pt(110)", "family": "contacts to monolayer semiconductors", "design": {"channel": "GeSe", "contact": "Pt", "face": "(110)"}, "system": "monolayer GeSe on Pt(110)", "channel": "GeSe", "contact": "Pt", "contact_structure": "fcc", "contact_face": "(110)", "method": "One unstrained sheet on a slab of the contact, relaxed in r²SCAN+rVV10 by our DFT code, with 0.1 eV of Gaussian smearing, from a structure that the learned potential PET-MAD had chosen and relaxed. The Fermi level and the electrostatic potential are from r²SCAN+rVV10 single points in our DFT code. The work of separation is from r²SCAN+rVV10 single points on the whole and its two parts, in our DFT code. The free sheet's HSE06 band edges, from our DFT code, with corrections for spin–orbit coupling and the k-mesh from r²SCAN+rVV10 in VASP 6.6.1 (our patched build), are placed by the electrostatic potential at the sheet's innermost atoms. The values are the cells' weighted mean. The sheet can shift the work function even of this contact's underside, so that is taken from a single point on each bare slab, with the contact's atoms left in place, in r²SCAN+rVV10 in our DFT code. The change in the vacuum level is counted from that bare underside too, so it includes any change that the sheet makes by moving the contact's top atoms.", "check_against_measurements": {"summary": "Against published spectra of 18 monolayers on clean conductors (such as those of Bruix et al.), hole barriers were 0.20 eV off (root mean square, and 0.64 at worst), and the change from one channel to another 0.13 eV off, while three monolayer transistors' electron barriers (Xing et al. and Liu et al.) were 0.16 to 0.63 eV under the calculated ones. The change from one contact to another is much less sure: in those spectra it was 0.23 eV off, no better than predicting no change (0.20), and in devices, mostly of thicker flakes that were calculated as one sheet, it was 0.34 eV off against 0.42, a gain that rests on one laboratory's series, with only 5 of 14 large calculated changes measured at half their size or more. One more measured contact gave no result, as its relaxation didn't settle. A later comparison, with one spectrum each of MoSSe, WSSe, PtTe₂, phosphorene, arsenene and PbI₂ (such as that of Sakano et al.), was worse: their hole barriers were 0.38 eV off (0.73 for phosphorene), and a change of channel 0.41 eV, against 0.73 for predicting none. Beyond those, only the dichalcogenides of Mo and W, PtSe₂, InSe and GaSe were compared. The other properties, the metallic compounds and most of the other contacts weren't.", "properties": {"electron barrier": {"bar": "missed, with an error of 0.23 eV in a change of contact in spectra, against 0.20 for predicting no change, though it met the bar in devices and, over all the spectra, for a change of channel", "least_change_taken_as_resolved": "0.45 eV"}, "hole barrier": {"bar": "missed, with an error of 0.23 eV in a change of contact in spectra, against 0.20 for predicting no change, though it met the bar in devices and, over all the spectra, for a change of channel", "least_change_taken_as_resolved": "0.45 eV"}}, "failed": {"a barrier's change between two contacts, against spectra": "an error in a change of 0.23 eV, against a bar of 0.40 and 0.20 for predicting no change, though it beat that against devices"}}, "limits": "This is an ideal, clean and static contact to an undoped sheet, unlike a metal that is evaporated straight onto one. The free sheet's edges are moved rigidly, which leaves out the contact's screening of the gap and the mixing of their states. Barriers read from transistors can be far lower. Only pure Fe, Co and Ni have spin, and no charge density wave is looked for, though a contact's free top layer can relax into one. A thin slab's work function and the change in its vacuum level swing with its thickness, and the sheet can settle differently on each slab. Here the two slabs' changes are 0.24 eV apart (4.5% of the work function).", "caution": "Some of these results are doubtful; see the notes after them.", "definitions": "The electron barrier is the sheet's conduction edge less the Fermi level, and the hole barrier the Fermi level less its valence edge. The spacing is between the two facing planes of atoms. Each element of the sheet's lower face counts as a plane of its own, and the spacing is to the mean height of whichever lies lower. The work of separation parts the two without letting either relax.", "free_sheet": {"structure": "puckered", "lattice_A": [3.768, 4.628], "ionisation_energy_eV": 5.114, "electron_affinity_eV": 3.244}, "values": {"electron_barrier_eV": 0.893, "hole_barrier_eV": 0.977, "work_function_of_slab_underside_eV": 5.366, "vacuum_level_change_on_adding_sheet_eV": -1.074, "rigid_work_of_separation_J_per_m2": 3.294, "spacing_between_outer_planes_A": 1.655}, "cells": [{"contact_thickness": "6 planes", "contact_strains": [0.0414, -0.0392], "area_A2": 87.2, "weight": 0.5, "values": {"electron_barrier_eV": 0.822, "hole_barrier_eV": 1.049, "work_function_of_slab_underside_eV": 5.427, "vacuum_level_change_on_adding_sheet_eV": -1.196, "rigid_work_of_separation_J_per_m2": 3.491, "spacing_between_outer_planes_A": 1.604}, "largest_force_eV_per_A": 0.019, "structure_from_learned_potential": {"cell_A": [[-7.537, 4.628, 0.0], [-3.768, -9.256, 0.0], [0.0, 0.0, 25.798]], "symbols": ["Ge", "Ge", "Se", "Se", "Ge", "Ge", "Se", "Se", "Ge", "Ge", "Se", "Se", "Ge", "Ge", "Se", "Se", "Ge", "Ge", "Se", "Se", "Pt", "Pt", "Pt", "Pt", "Pt", "Pt", "Pt", "Pt", "Pt", "Pt", "Pt", "Pt", "Pt", "Pt", "Pt", "Pt", "Pt", "Pt", "Pt", "Pt", "Pt", "Pt", "Pt", "Pt", "Pt", "Pt", "Pt", "Pt", "Pt", "Pt", "Pt", "Pt", "Pt", "Pt", "Pt", "Pt", "Pt", "Pt", "Pt", "Pt", "Pt", "Pt", "Pt", "Pt", "Pt", "Pt", "Pt", "Pt"], "positions_A": [[-13.744, -3.932, 14.911], [-11.803, -2.404, 18.336], [-13.6, -3.968, 17.524], [-11.499, -1.342, 16.086], [-13.034, 0.559, 16.054], [-11.453, 2.357, 18.798], [-13.466, 0.72, 18.514], [-11.531, 2.441, 16.174], [-9.529, -3.845, 15.126], [-7.902, -2.239, 18.636], [-9.727, -3.785, 17.86], [-7.63, -1.344, 16.237], [-9.497, 0.774, 16.051], [-7.599, 2.564, 18.577], [-9.511, 0.761, 18.664], [-7.974, 2.816, 16.054], [-5.928, 0.293, 15.786], [-3.871, 2.538, 18.142], [-5.738, 0.865, 18.201], [-4.368, 3.363, 15.607], [-1.918, -4.558, 13.784], [-5.014, -6.733, 13.983], [-0.194, -0.073, 14.128], [-3.326, -2.261, 13.781], [-6.623, -4.603, 14.032], [-4.564, 0.097, 13.897], [-8.106, -2.266, 14.036], [-6.228, 2.212, 14.303], [-7.022, 0.018, 12.602], [-2.819, -6.921, 12.462], [-9.025, -4.643, 12.585], [-0.871, -2.318, 12.543], [-4.28, -4.576, 12.504], [-2.318, -0.001, 12.416], [-5.733, -2.319, 12.578], [-3.769, 2.379, 12.51], [-4.71, 0.0, 11.141], [-8.008, -2.314, 11.141], [-6.594, -4.628, 11.141], [-6.124, 2.314, 11.141], [-9.421, 0.0, 11.141], [-11.305, -4.628, 11.141], [-3.297, -2.314, 11.141], [-5.181, -6.942, 11.141], [-2.355, 0.0, 9.694], [-5.652, -2.314, 9.694], [-4.239, -4.628, 9.694], [-7.537, -6.942, 9.694], [-7.066, 0.0, 9.694], [-8.95, -4.628, 9.694], [-8.479, 2.314, 9.694], [-10.363, -2.314, 9.694], [0.0, 0.0, 8.199], [-3.297, -2.314, 8.199], [-1.884, -4.628, 8.199], [-5.181, -6.942, 8.199], [-4.71, 0.0, 8.199], [-6.594, -4.628, 8.199], [-6.124, 2.314, 8.199], [-8.008, -2.314, 8.199], [-8.95, -4.628, 7.0], [-0.942, -2.314, 7.0], [-7.066, 0.0, 7.0], [-2.826, -6.942, 7.0], [-2.355, 0.0, 7.0], [-4.239, -4.628, 7.0], [-7.537, -6.942, 7.0], [-5.652, -2.314, 7.0]]}, "structure_after_dft": {"cell_A": [[-7.537, 4.628, 0.0], [-3.768, -9.256, 0.0], [0.0, 0.0, 25.798]], "symbols": ["Ge", "Ge", "Se", "Se", "Ge", "Ge", "Se", "Se", "Ge", "Ge", "Se", "Se", "Ge", "Ge", "Se", "Se", "Ge", "Ge", "Se", "Se", "Pt", "Pt", "Pt", "Pt", "Pt", "Pt", "Pt", "Pt", "Pt", "Pt", "Pt", "Pt", "Pt", "Pt", "Pt", "Pt", "Pt", "Pt", "Pt", "Pt", "Pt", "Pt", "Pt", "Pt", "Pt", "Pt", "Pt", "Pt", "Pt", "Pt", "Pt", "Pt", "Pt", "Pt", "Pt", "Pt", "Pt", "Pt", "Pt", "Pt", "Pt", "Pt", "Pt", "Pt", "Pt", "Pt", "Pt", "Pt"], "positions_A": [[-13.685, -4.141, 14.878], [-11.777, -2.439, 18.221], [-13.61, -4.001, 17.503], [-11.479, -1.43, 15.936], [-12.977, 0.475, 15.992], [-11.452, 2.016, 18.865], [-13.502, 0.479, 18.427], [-11.476, 2.342, 16.217], [-9.488, -3.99, 15.107], [-7.886, -2.366, 18.572], [-9.722, -3.87, 17.76], [-7.61, -1.438, 16.195], [-9.4, 0.759, 15.999], [-7.644, 2.078, 18.754], [-9.598, 0.347, 18.689], [-7.95, 2.739, 16.323], [-5.85, 0.142, 15.822], [-3.948, 2.478, 18.064], [-5.685, 0.581, 18.267], [-4.376, 3.209, 15.513], [-1.9, -4.56, 13.734], [-5.095, -6.823, 13.914], [-0.111, -0.052, 13.933], [-3.309, -2.262, 13.783], [-6.591, -4.605, 13.984], [-4.594, 0.079, 13.835], [-8.137, -2.334, 14.01], [-6.407, 2.071, 14.453], [-7.031, -0.009, 12.549], [-2.825, -6.914, 12.446], [-8.996, -4.627, 12.511], [-0.855, -2.337, 12.508], [-4.279, -4.598, 12.493], [-2.327, -0.016, 12.392], [-5.715, -2.33, 12.546], [-3.792, 2.361, 12.485], [-4.71, 0.0, 11.103], [-8.008, -2.314, 11.103], [-6.594, -4.628, 11.103], [-6.124, 2.314, 11.103], [-9.421, 0.0, 11.103], [-11.305, -4.628, 11.103], [-3.297, -2.314, 11.103], [-5.181, -6.942, 11.103], [-2.355, 0.0, 9.726], [-5.652, -2.314, 9.726], [-4.239, -4.628, 9.726], [-7.537, -6.942, 9.726], [-7.066, 0.0, 9.726], [-8.95, -4.628, 9.726], [-8.479, 2.314, 9.726], [-10.363, -2.314, 9.726], [0.0, 0.0, 8.229], [-3.297, -2.314, 8.229], [-1.884, -4.628, 8.229], [-5.181, -6.942, 8.229], [-4.71, 0.0, 8.229], [-6.594, -4.628, 8.229], [-6.124, 2.314, 8.229], [-8.008, -2.314, 8.229], [-8.95, -4.628, 7.057], [-0.942, -2.314, 7.057], [-7.066, 0.0, 7.057], [-2.826, -6.942, 7.057], [-2.355, 0.0, 7.057], [-4.239, -4.628, 7.057], [-7.537, -6.942, 7.057], [-5.652, -2.314, 7.057]]}}, {"contact_thickness": "7 planes", "contact_strains": [0.0414, -0.0392], "area_A2": 87.2, "weight": 0.5, "values": {"electron_barrier_eV": 0.965, "hole_barrier_eV": 0.905, "work_function_of_slab_underside_eV": 5.305, "vacuum_level_change_on_adding_sheet_eV": -0.952, "rigid_work_of_separation_J_per_m2": 3.097, "spacing_between_outer_planes_A": 1.706}, "largest_force_eV_per_A": 0.023, "structure_from_learned_potential": {"cell_A": [[-7.537, 4.628, 0.0], [-3.768, -9.256, 0.0], [0.0, 0.0, 27.053]], "symbols": ["Ge", "Ge", "Se", "Se", "Ge", "Ge", "Se", "Se", "Ge", "Ge", "Se", "Se", "Ge", "Ge", "Se", "Se", "Ge", "Ge", "Se", "Se", "Pt", "Pt", "Pt", "Pt", "Pt", "Pt", "Pt", "Pt", "Pt", "Pt", "Pt", "Pt", "Pt", "Pt", "Pt", "Pt", "Pt", "Pt", "Pt", "Pt", "Pt", "Pt", "Pt", "Pt", "Pt", "Pt", "Pt", "Pt", "Pt", "Pt", "Pt", "Pt", "Pt", "Pt", "Pt", "Pt", "Pt", "Pt", "Pt", "Pt", "Pt", "Pt", "Pt", "Pt", "Pt", "Pt", "Pt", "Pt", "Pt", "Pt", "Pt", "Pt", "Pt", "Pt", "Pt", "Pt"], "positions_A": [[-14.796, -7.77, 17.445], [-12.578, -5.563, 19.866], [-14.63, -7.202, 19.885], [-12.703, -5.602, 17.325], [-14.143, -3.682, 16.729], [-12.644, -1.526, 19.788], [-14.462, -3.202, 19.26], [-12.702, -0.469, 17.421], [-10.794, -8.122, 17.426], [-8.673, -6.023, 19.829], [-10.74, -7.47, 19.818], [-8.863, -5.469, 17.445], [-10.328, -2.881, 16.379], [-9.15, -1.275, 20.053], [-10.718, -2.974, 19.123], [-9.132, -0.084, 17.602], [-7.285, -3.512, 17.338], [-5.267, -0.935, 19.998], [-7.151, -2.709, 19.926], [-5.691, -0.942, 17.463], [-1.848, -4.71, 15.142], [-5.086, -6.885, 15.558], [-0.078, -0.166, 15.379], [-3.293, -2.379, 15.205], [-6.586, -4.684, 15.203], [-4.605, -0.009, 15.465], [-8.117, -2.435, 15.332], [-6.076, 2.286, 15.582], [-6.963, 0.026, 14.031], [-2.868, -6.995, 13.875], [-9.002, -4.757, 13.968], [-0.884, -2.365, 13.96], [-4.247, -4.64, 13.921], [-2.35, -0.02, 13.925], [-5.692, -2.309, 13.998], [-3.767, 2.259, 14.011], [-4.71, 0.0, 12.515], [-8.008, -2.314, 12.515], [-6.594, -4.628, 12.515], [-6.124, 2.314, 12.515], [-9.421, 0.0, 12.515], [-11.305, -4.628, 12.515], [-3.297, -2.314, 12.515], [-5.181, -6.942, 12.515], [-2.355, 0.0, 11.105], [-5.652, -2.314, 11.105], [-4.239, -4.628, 11.105], [-7.537, -6.942, 11.105], [-7.066, 0.0, 11.105], [-8.95, -4.628, 11.105], [-8.479, 2.314, 11.105], [-10.363, -2.314, 11.105], [0.0, 0.0, 9.701], [-3.297, -2.314, 9.701], [-1.884, -4.628, 9.701], [-5.181, -6.942, 9.701], [-4.71, 0.0, 9.701], [-6.594, -4.628, 9.701], [-6.124, 2.314, 9.701], [-8.008, -2.314, 9.701], [-8.95, -4.628, 8.19], [-0.942, -2.314, 8.19], [-7.066, 0.0, 8.19], [-2.826, -6.942, 8.19], [-2.355, 0.0, 8.19], [-4.239, -4.628, 8.19], [-7.537, -6.942, 8.19], [-5.652, -2.314, 8.19], [-6.594, -4.628, 7.0], [-6.124, 2.314, 7.0], [-4.71, 0.0, 7.0], [-8.008, -2.314, 7.0], [-3.768, -9.256, 7.0], [-1.884, -4.628, 7.0], [-5.181, -6.942, 7.0], [-3.297, -2.314, 7.0]]}, "structure_after_dft": {"cell_A": [[-7.537, 4.628, 0.0], [-3.768, -9.256, 0.0], [0.0, 0.0, 27.053]], "symbols": ["Ge", "Ge", "Se", "Se", "Ge", "Ge", "Se", "Se", "Ge", "Ge", "Se", "Se", "Ge", "Ge", "Se", "Se", "Ge", "Ge", "Se", "Se", "Pt", "Pt", "Pt", "Pt", "Pt", "Pt", "Pt", "Pt", "Pt", "Pt", "Pt", "Pt", "Pt", "Pt", "Pt", "Pt", "Pt", "Pt", "Pt", "Pt", "Pt", "Pt", "Pt", "Pt", "Pt", "Pt", "Pt", "Pt", "Pt", "Pt", "Pt", "Pt", "Pt", "Pt", "Pt", "Pt", "Pt", "Pt", "Pt", "Pt", "Pt", "Pt", "Pt", "Pt", "Pt", "Pt", "Pt", "Pt", "Pt", "Pt", "Pt", "Pt", "Pt", "Pt", "Pt", "Pt"], "positions_A": [[-14.941, -7.767, 17.428], [-12.617, -5.441, 19.758], [-14.758, -7.067, 19.771], [-12.727, -5.518, 17.214], [-14.198, -3.605, 16.66], [-12.835, -1.439, 19.898], [-14.568, -3.137, 19.225], [-12.969, -0.193, 17.494], [-11.014, -8.075, 17.338], [-8.804, -5.986, 19.762], [-10.878, -7.411, 19.768], [-9.041, -5.44, 17.393], [-10.39, -2.634, 16.272], [-9.275, -1.129, 20.191], [-10.904, -2.865, 19.447], [-9.322, -0.115, 17.628], [-7.554, -3.484, 17.334], [-5.376, -0.779, 19.946], [-7.303, -2.547, 19.956], [-5.832, -0.829, 17.422], [-1.856, -4.689, 15.146], [-5.15, -6.97, 15.322], [-0.051, -0.091, 15.311], [-3.271, -2.336, 15.242], [-6.515, -4.697, 15.197], [-4.65, -0.015, 15.445], [-8.042, -2.409, 15.244], [-6.147, 2.26, 15.497], [-6.988, 0.03, 13.974], [-2.849, -6.974, 13.818], [-8.974, -4.714, 13.952], [-0.902, -2.341, 13.892], [-4.229, -4.609, 13.877], [-2.384, -0.037, 13.877], [-5.65, -2.296, 13.938], [-3.803, 2.267, 13.949], [-4.71, 0.0, 12.501], [-8.008, -2.314, 12.501], [-6.594, -4.628, 12.501], [-6.124, 2.314, 12.501], [-9.421, 0.0, 12.501], [-11.305, -4.628, 12.501], [-3.297, -2.314, 12.501], [-5.181, -6.942, 12.501], [-2.355, 0.0, 11.101], [-5.652, -2.314, 11.101], [-4.239, -4.628, 11.101], [-7.537, -6.942, 11.101], [-7.066, 0.0, 11.101], [-8.95, -4.628, 11.101], [-8.479, 2.314, 11.101], [-10.363, -2.314, 11.101], [0.0, 0.0, 9.743], [-3.297, -2.314, 9.743], [-1.884, -4.628, 9.743], [-5.181, -6.942, 9.743], [-4.71, 0.0, 9.743], [-6.594, -4.628, 9.743], [-6.124, 2.314, 9.743], [-8.008, -2.314, 9.743], [-8.95, -4.628, 8.241], [-0.942, -2.314, 8.241], [-7.066, 0.0, 8.241], [-2.826, -6.942, 8.241], [-2.355, 0.0, 8.241], [-4.239, -4.628, 8.241], [-7.537, -6.942, 8.241], [-5.652, -2.314, 8.241], [-6.594, -4.628, 7.065], [-6.124, 2.314, 7.065], [-4.71, 0.0, 7.065], [-8.008, -2.314, 7.065], [-3.768, -9.256, 7.065], [-1.884, -4.628, 7.065], [-5.181, -6.942, 7.065], [-3.297, -2.314, 7.065]]}}], "notes_on_the_results": {"notes": ["in the first cell, the contact's top atoms have rearranged, by up to 0.61 Å over the learned potential's relaxation and DFT's, while the slab's underside was held flat, so the barriers and the step in the vacuum level include any change that this makes in the contact", "in the first cell, the atoms of the sheet's two lowest planes lie from 0.92 to 2.37 Å over the contact's top plane, and the barriers are means over places that differ by up to 0.40 eV", "in the second cell, the atoms of the sheet's two lowest planes lie from 0.97 to 2.33 Å over the contact's top plane, and the barriers are means over places that differ by up to 0.38 eV", "a bond in the sheet has changed by over 10%, so the barriers only say where the free sheet's edges would lie"]}, "run_times": ["starting structure from the learned potential PET-MAD, 2 runs (68 to 76 atoms): 101 to 103 s each on 16 vCPUs (AMD EPYC).", "r²SCAN+rVV10 relaxation in our DFT code, 2 runs (68 to 76 atoms): 1,146 to 1,587 s each on 16 vCPUs (AMD EPYC, Intel Xeon).", "r²SCAN+rVV10 single point in our DFT code, 2 runs (68 to 76 atoms): 127 to 172 s each on 60 vCPUs (AMD EPYC).", "r²SCAN+rVV10 single points on the whole and its two parts in our DFT code, 2 runs (68 to 76 atoms): 284 to 420 s each on 16 vCPUs (AMD EPYC, Intel Xeon).", "single point in r²SCAN+rVV10, in our DFT code, 2 runs (48 to 56 atoms): 115 to 128 s each on 16 vCPUs (AMD EPYC)."]}